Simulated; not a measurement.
{"series": "Ions by the loss of Cl from AlEtₙCl, in the gas", "what_changes": "the number of Et ligands, n", "about": "These values are gathered from the members' own records, and the series may have further members that aren't given here. A pair of members is compared in the methods that have both. The methods disagree on it if two put it in opposite orders, each by more than any stated margin, and it's otherwise too close to tell if one is within that margin. Signs are counted likewise. A percentage is null where the mean size is within the margin. Agreement between methods doesn't show that they're right.", "quantities": [{"quantity": "the threshold at 0 K of dissociative attachment, with the electron on what is lost, in eV", "methods_and_checks": ["A threshold is the least energy that an electron has to bring for the parts at rest, with no barrier or resonance calculated, and a negative one means that the step gives out energy. Single points in PySCF, in a triple-zeta basis with diffuse functions (quadruple zeta for CCSD(T)), on ωB97X-D3(BJ) structures, with a shared spin–orbit shift and, unless the value is vertical, zero-point energy. A member may never have been made. Each ion has the lowest form that any start reached. Other isomers weren't searched for, and may lie lower. Thresholds of attachment aren't checked against measurements."], "members": [{"member": "e⁻ + AlCl → Al + Cl⁻", "ωB97M-V": 1.72, "PBE0-D3(BJ)": 1.58, "r²SCAN-D4": 1.57, "B2GP-PLYP-D3(BJ)": 1.64, "CCSD(T)": 1.65}, {"member": "e⁻ + AlEtCl → AlEt + Cl⁻", "ωB97M-V": -0.01, "PBE0-D3(BJ)": 0.27, "r²SCAN-D4": 0.43, "B2GP-PLYP-D3(BJ)": 0.16, "CCSD(T)": 0.08}, {"member": "e⁻ + AlEt2Cl → AlEt2 + Cl⁻", "ωB97M-V": 1.78, "PBE0-D3(BJ)": 1.62, "r²SCAN-D4": 1.63, "B2GP-PLYP-D3(BJ)": 1.71, "CCSD(T)": 1.75}], "agreement": {"margin": 0.05, "all methods": {"on_each_member's_sign": {"agree": 2, "disagree": 0, "too_close_to_tell": 1}, "on_each_pair's_order": {"agree": 2, "disagree": 0, "too_close_to_tell": 1}}, "PBE0-D3(BJ) against ωB97M-V": {"on_each_member's_sign": {"agree": 2, "disagree": 0, "too_close_to_tell": 1}, "on_each_pair's_order": {"agree": 2, "disagree": 0, "too_close_to_tell": 1}, "mean_difference": -0.00667, "mean_absolute_difference_as_percent_of_the_mean_size": 16.5, "mean_absolute_difference_in_changes_between_members_as_percent_of_their_mean_size": 24.6}, "r²SCAN-D4 against ωB97M-V": {"on_each_member's_sign": {"agree": 2, "disagree": 0, "too_close_to_tell": 1}, "on_each_pair's_order": {"agree": 3, "disagree": 0}, "mean_difference": 0.0467, "mean_absolute_difference_as_percent_of_the_mean_size": 21.1, "mean_absolute_difference_in_changes_between_members_as_percent_of_their_mean_size": 33.0}, "B2GP-PLYP-D3(BJ) against ωB97M-V": {"on_each_member's_sign": {"agree": 2, "disagree": 0, "too_close_to_tell": 1}, "on_each_pair's_order": {"agree": 3, "disagree": 0}, "mean_difference": 0.00667, "mean_absolute_difference_as_percent_of_the_mean_size": 9.1, "mean_absolute_difference_in_changes_between_members_as_percent_of_their_mean_size": 14.0}, "CCSD(T) against ωB97M-V": {"on_each_member's_sign": {"agree": 2, "disagree": 0, "too_close_to_tell": 1}, "on_each_pair's_order": {"agree": 3, "disagree": 0}, "mean_difference": -0.00333, "mean_absolute_difference_as_percent_of_the_mean_size": 5.4, "mean_absolute_difference_in_changes_between_members_as_percent_of_their_mean_size": 8.9}}}, {"quantity": "the threshold at 0 K of dissociative ionisation, in eV", "methods_and_checks": ["A threshold is the least energy that an electron has to bring for the parts at rest, with no barrier or resonance calculated, and a negative one means that the step gives out energy. Single points in PySCF, in a triple-zeta basis with diffuse functions (quadruple zeta for CCSD(T)), on ωB97X-D3(BJ) structures, with a shared spin–orbit shift and, unless the value is vertical, zero-point energy. A member may never have been made. Each ion has the lowest form that any start reached. Other isomers weren't searched for, and may lie lower. The check that follows covers only the members that are marked as within it. On 16 measured thresholds of dissociative ionisation (of halomethanes, three hydrides and three carbonyls), ωB97M-V is off by a mean of 0.25 eV (2.1%), which passes the limit of 3% that was set beforehand, as do its trends."], "members": [{"member": "e⁻ + AlCl → Al⁺ + Cl + 2 e⁻", "ωB97M-V": 10.96, "PBE0-D3(BJ)": 11.19, "r²SCAN-D4": 11.31, "B2GP-PLYP-D3(BJ)": 11.03, "CCSD(T)": 11.14}, {"member": "e⁻ + AlEtCl → AlEt⁺ + Cl + 2 e⁻", "ωB97M-V": 11.0, "PBE0-D3(BJ)": 11.12, "r²SCAN-D4": 11.26, "B2GP-PLYP-D3(BJ)": 11.06, "CCSD(T)": 11.17}, {"member": "e⁻ + AlEt2Cl → AlEt2⁺ + Cl + 2 e⁻", "ωB97M-V": 11.27, "PBE0-D3(BJ)": 11.22, "r²SCAN-D4": 11.35, "B2GP-PLYP-D3(BJ)": 11.21, "CCSD(T)": 11.34}], "agreement": {"margin": 0.05, "all methods": {"on_each_member's_sign": {"agree": 3, "disagree": 0}, "on_each_pair's_order": {"agree": 1, "disagree": 0, "too_close_to_tell": 2}}, "PBE0-D3(BJ) against ωB97M-V": {"on_each_member's_sign": {"agree": 3, "disagree": 0}, "on_each_pair's_order": {"agree": 1, "disagree": 0, "too_close_to_tell": 2}, "mean_difference": 0.1, "mean_absolute_difference_as_percent_of_the_mean_size": 1.2, "mean_absolute_difference_in_changes_between_members_as_percent_of_their_mean_size": 90.3}, "r²SCAN-D4 against ωB97M-V": {"on_each_member's_sign": {"agree": 3, "disagree": 0}, "on_each_pair's_order": {"agree": 1, "disagree": 0, "too_close_to_tell": 2}, "mean_difference": 0.23, "mean_absolute_difference_as_percent_of_the_mean_size": 2.1, "mean_absolute_difference_in_changes_between_members_as_percent_of_their_mean_size": 87.1}, "B2GP-PLYP-D3(BJ) against ωB97M-V": {"on_each_member's_sign": {"agree": 3, "disagree": 0}, "on_each_pair's_order": {"agree": 2, "disagree": 0, "too_close_to_tell": 1}, "mean_difference": 0.0233, "mean_absolute_difference_as_percent_of_the_mean_size": 0.6, "mean_absolute_difference_in_changes_between_members_as_percent_of_their_mean_size": 41.9}, "CCSD(T) against ωB97M-V": {"on_each_member's_sign": {"agree": 3, "disagree": 0}, "on_each_pair's_order": {"agree": 2, "disagree": 0, "too_close_to_tell": 1}, "mean_difference": 0.14, "mean_absolute_difference_as_percent_of_the_mean_size": 1.3, "mean_absolute_difference_in_changes_between_members_as_percent_of_their_mean_size": 35.5}}}, {"quantity": "the threshold at 0 K of dissociative attachment, with the electron on what remains, in eV", "methods_and_checks": ["A threshold is the least energy that an electron has to bring for the parts at rest, with no barrier or resonance calculated, and a negative one means that the step gives out energy. Single points in PySCF, in a triple-zeta basis with diffuse functions (quadruple zeta for CCSD(T)), on ωB97X-D3(BJ) structures, with a shared spin–orbit shift and, unless the value is vertical, zero-point energy. A member may never have been made. Each ion has the lowest form that any start reached. Other isomers weren't searched for, and may lie lower. Thresholds of attachment aren't checked against measurements."], "members": [{"member": "e⁻ + AlCl → Al⁻ + Cl", "ωB97M-V": 4.98, "PBE0-D3(BJ)": 4.6, "r²SCAN-D4": 4.56, "B2GP-PLYP-D3(BJ)": 4.85, "CCSD(T)": 4.74}, {"member": "e⁻ + AlEt2Cl → AlEt2⁻ + Cl", "ωB97M-V": 4.33, "PBE0-D3(BJ)": 4.27, "r²SCAN-D4": 4.36, "B2GP-PLYP-D3(BJ)": 4.32, "CCSD(T)": 4.19}], "agreement": {"margin": 0.05, "all methods": {"on_each_member's_sign": {"agree": 2, "disagree": 0}, "on_each_pair's_order": {"agree": 1, "disagree": 0}}, "PBE0-D3(BJ) against ωB97M-V": {"on_each_member's_sign": {"agree": 2, "disagree": 0}, "on_each_pair's_order": {"agree": 1, "disagree": 0}, "mean_difference": -0.22, "mean_absolute_difference_as_percent_of_the_mean_size": 4.7, "mean_absolute_difference_in_changes_between_members_as_percent_of_their_mean_size": 49.2}, "r²SCAN-D4 against ωB97M-V": {"on_each_member's_sign": {"agree": 2, "disagree": 0}, "on_each_pair's_order": {"agree": 1, "disagree": 0}, "mean_difference": -0.195, "mean_absolute_difference_as_percent_of_the_mean_size": 4.8, "mean_absolute_difference_in_changes_between_members_as_percent_of_their_mean_size": 69.2}, "B2GP-PLYP-D3(BJ) against ωB97M-V": {"on_each_member's_sign": {"agree": 2, "disagree": 0}, "on_each_pair's_order": {"agree": 1, "disagree": 0}, "mean_difference": -0.07, "mean_absolute_difference_as_percent_of_the_mean_size": 1.5, "mean_absolute_difference_in_changes_between_members_as_percent_of_their_mean_size": 18.5}, "CCSD(T) against ωB97M-V": {"on_each_member's_sign": {"agree": 2, "disagree": 0}, "on_each_pair's_order": {"agree": 1, "disagree": 0}, "mean_difference": -0.19, "mean_absolute_difference_as_percent_of_the_mean_size": 4.1, "mean_absolute_difference_in_changes_between_members_as_percent_of_their_mean_size": 15.4}}}]}